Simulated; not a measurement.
{"formula": "Ag6Zn5Sn", "space_group": "P2/m", "property": "optical response and colour of a metal", "method": {"name": "r²SCAN", "program": "dft", "known_error": "In our tests on 21 metals, its reflectance near 633 nm missed the measured one by 4 percentage points in the median, but by 19 to 28 in copper, TiN and AuAl₂, and in an earlier test by 38 in VN."}, "notes": ["The spectrum is that of independent particles, without local fields or spin–orbit coupling. The free electrons' damping isn't calculated, but taken as 0.1 eV. The transitions between bands are smeared by 0.1 eV, and their lifetimes, which would smooth peaks and dips, are left out.", "A reflectance is a flat surface's at normal incidence, and the colour is that of its mirror reflection in daylight. They and ε are means over polarisations. The film is free-standing and has that mean ε, and the sunlight is AM1.5G. The sphere is far smaller than the wavelength, and a value for a range is a mean over photon energy.", "r²SCAN puts the filled d bands of Ag too high, so any transitions from them begin too low, in a true metal by some tenths of an eV.", "The lowest plasmon is taken as the first energy at which ε₁ rises through zero with an ε₂ under 2, or under 5 if that zero is sharp. The strongest peak of energy loss can lie far higher. Over 8 eV ε₁ often grazes zero, so the plasmon can be many eV wide, and another zero could have counted. Its energy hasn't been tested against measurement.", "The remaining notes are on the crystal's structure and ground state.", "r²SCAN puts grey tin, the reference for Sn, about 0.1 eV per atom too far below white tin, the metal (against the real difference in Mehl et al., arXiv:2010.07168). So a metal's formation energy can be about 0.1 eV too high for each Sn atom, as our fit to measured intermetallics also finds, with a wide scatter. That changes its energy above the hull only where elemental Sn is a competing phase."], "values": {"unscreened_plasma_energy_of_free_electrons_eV": 7.1, "least_unscreened_plasma_energy_over_polarisations_eV": 7.02, "polarisation_of_plasmon_and_onset": "none, as they are those of the mean ε", "lowest_plasmon_eV": 10.31, "interband_onset_eV": null, "reflectance_percent": {"450 nm": 71, "550 nm": 74, "633 nm": 78, "650 nm": 78}, "permittivity_at_633_nm": {"ε1": -20, "ε2": 16}, "interband_ε2": {"0.5 eV": 97, "0.75 eV": 61, "1 eV": 41, "1.25 eV": 31, "1.5 eV": 24, "2 eV": 15, "3 eV": 9.0, "5 eV": 3.1}, "plasmonic_quality_−ε1/ε2_at_633_nm": 1.2, "colour_CIELAB": {"L*": 89, "a*": 1, "b*": 3, "C*": 3}, "sunlight_absorbed_by_an_opaque_piece_percent": 21, "daylight_through_a_10_nm_film_percent": 23, "width_of_hyperbolic_range_eV": 0.0, "absorption_of_a_small_sphere_in_water_um2_per_um3": {"400 to 700 nm": 13, "700 to 1350 nm": 2.3}, "mean_interband_ε2_from_800_to_2500_nm": 46}, "structure": {"cell": {"a": 4.731, "b": 6.069, "c": 7, "beta": 99.6}, "sites": [["Ag", "2i", 0, 0.2359, 0], ["Ag", "4o", 0.2707, 0.2418, 0.6465], ["Zn", "1d", 0.5, 0, 0], ["Zn", "2m", 0.2279, 0, 0.3199], ["Zn", "2n", 0.2164, 0.5, 0.3324], ["Sn", "1e", 0.5, 0.5, 0]], "relaxed_in": "r²SCAN", "starting_structure": "a calculated one from the Alexandria database"}, "ground_state": {"method": "r²SCAN", "program": "dft", "energy_above_hull_meV_per_atom": 70, "magnetic_order": "none"}, "notes_on_the_results": {"notes": ["The free electrons' plasma energy is 7.10 eV (7.2 at 21° from c, 7.1 along b and 7.0 at 30° from a). With the transitions between bands, the lowest plasmon lies at 10.31 eV, where the mean ε₁ rises through zero and ε₂, with the free electrons' part, is 1.6.", "The mean ε₂ of the transitions between bands is already over 1 at 0.3 eV, the lowest energy that is looked at, so no onset is given. A clear window, in which it stays under 1 just above the plasmon, is looked for only where the plasmon lies under 5 eV.", "At 633 nm, depending on the polarisation, the reflectance runs from 74 to 81%, a contrast of 7 points.", "The absorption of a small sphere of it in water has no strong, clear peak between 0.5 and 5 eV, but rises to 160 μm² per μm³ by 5 eV. The sphere's plasmon needs ε₁ near −3.5 and a small ε₂."]}, "run_times": {"this_property": ["r²SCAN single point with independent-particle optics (12 atoms, 324 k-points, 156 bands, k·p interpolation between the k-points): 68 s on 16 vCPUs (AMD EPYC)."]}}